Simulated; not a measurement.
{"formula": "AgCd2GaS4", "space_group": "Pmn2_1", "property": "a U for most anions' p and metals' d shells, and the gap", "method": {"name": "ACBN0, starting from the crystal as relaxed in r²SCAN", "program": "Octopus 16.4; Quantum ESPRESSO 7.5", "run_in": "PBEsol+U by ACBN0", "as_run": ["Octopus calculated a U, less its J, for each shell below, from its own orbitals and occupations by ACBN0, self-consistently in PBEsol, without spin or spin–orbit coupling and with no atom moved."], "by_quantity": ["band gap: PBEsol with ACBN0's U's"], "in_general": "ACBN0 gives most anions' p shells and most metals' filled or filling d shells a U, from their Hartree–Fock energy, self-consistently in PBEsol without spin–orbit coupling. Its orbitals aren't orthogonalised, which can change gaps by 1 eV. A magnet starts from its ground state's order, and its orbitals' states aren't searched. On 67 crystals, four magnetic, our tests missed measured gaps by 0.5 eV on average, and by up to 2.4. Octopus calculates the U's and the bands, and Quantum ESPRESSO checks the gap with the same U's. Our own scripts read the gaps from them."}, "notes": ["Octopus calculated a U, less its J, for each shell below, from its own orbitals and occupations by ACBN0, self-consistently in PBEsol, without spin or spin–orbit coupling and with no atom moved.", "The band edges were sought on the k-mesh, and at the ground state's own edges and nearest valleys."], "values": {"band_gap_by_ACBN0_in_eV": 1.8, "mean_U_of_the_most_electronegative_anion's_p_shell_by_ACBN0_in_eV": 2.9}, "structure": {"cell": {"a": 8.178, "b": 6.926, "c": 6.631}, "sites": [["Ag", "2a", 0, 0.1596, 0], ["Cd", "4b", 0.2472, 0.3239, 0.496], ["Ga", "2a", 0, 0.8228, 0.4998], ["S", "2a", 0, 0.1338, 0.6146], ["S", "2a", 0, 0.8201, 0.1557], ["S", "4b", 0.2324, 0.6749, 0.6125]], "relaxed_in": "r²SCAN", "starting_structure": "a measured one from the Crystallography Open Database"}, "notes_on_the_results": {"notes": ["Hubbard U: Ag 4d 1.93, Cd 4d 12.04, Ga 3d 19.86, S1 3p 2.97, S2 3p 2.93 and S3 3p 2.94 eV. No other shell gets one. A state counts towards a U by its share on that shell, so the U is smaller, often by half, where the shell's band mixes with another.", "Band gap: those U's give 1.80 eV (Quantum ESPRESSO, which checks it, gives 1.83 eV). It is direct. In plain PBEsol, on the same structure, the gap is 0.99 eV."]}, "run_times": {"this_calculation": ["Octopus, PBEsol ACBN0 self-consistent DFT+U ground state with a second run without U (16 atoms, 2×2×2 k-mesh, 40×42×48 real-space grid): 46 min on 16 vCPUs (AMD EPYC)."]}}